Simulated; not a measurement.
{"formula": "Y2Hf3Zn2", "space_group": "R3m", "property": "orbital make-up of the electronic states", "method": {"name": "r²SCAN, with Löwdin's projections of the states", "program": "our DFT code", "known_error": "In our tests on 61 crystals, our DFT code and VASP agreed within 0.05 eV on a centre and 1 point on a share nine times in ten, but another choice of orbitals often changes a share by 10 to 60% of itself, and typically moves a centre by 0.1 eV, or by 0.3 for an early metal's d and 0.7 for a metal's p."}, "notes": ["Our DFT code projects the states on free atoms' orbitals, made orthogonal by Löwdin's method, and our own script averages over energy, so counts and shares are approximate.", "A shell's centre is the mean energy of the middle 80% of its filled states, over all its element's atoms, and its marks are the means around their 10% and 90% points. Its count includes its share of the bonds, so a formally empty shell has one too.", "In our tests against measurement (in arXiv:1505.05245 and arXiv:2007.11150), r²SCAN put the d states of Zn and Cd 1.6 to 3.2 eV too high.", "Energies are from the Fermi level, and states are counted down to −17 eV. A shell may have gaps between its marks, so its centre is a mean and needn't be a level. Weight in a distant band can pull a mark far out, and the centre too.", "Densities of states are of both spins, and are converged to about 5%, except beside narrow peaks and in dips. Those at the Fermi level are averaged over about 0.1 eV, so beside a steep edge they take in its tail.", "The rest of the states lies in shells that aren't named, such as most elements' outer s, or in no orbital, as between the atoms. Most metals' empty p shells aren't projected on, so their neighbours' counts and shares take in part of that weight.", "The d shell of Y is wide enough to take in part of the neighbours' states, so its weight in the filled states and at the Fermi level can be too high.", "These states are calculated without spin–orbit coupling, which would split Hf 5d."], "values": {"filled_shells": {"Y 4d": {"electrons_per_atom": 2.4, "centre_eV": -1.76, "lower_mark_eV": -4.5, "upper_mark_eV": -0.4}, "Hf 5d": {"electrons_per_atom": 3.2, "centre_eV": -1.6, "lower_mark_eV": -3.5, "upper_mark_eV": -0.5}, "Zn 3d": {"electrons_per_atom": 9.9, "centre_eV": -7.31, "lower_mark_eV": -7.4, "upper_mark_eV": -7.2}}, "states_at_the_fermi_level_per_eV_per_atom": 0.53, "mean_states_per_eV_per_atom_in_ranges_from_the_fermi_level": {"−1.5 to 0 eV": 0.83, "−0.3 to 0 eV": 0.58, "0 to 0.3 eV": 0.76, "0 to 1.5 eV": 0.87}, "shares_at_the_fermi_level_percent": {"Hf 5d": 44, "Y 4d": 35, "Zn 3d": 1, "the rest": 20}, "states_at_the_fermi_level_per_eV_per_atom_of_its_element": {"Y 4d": 0.65, "Hf 5d": 0.55, "Zn 3d": 0.012}}, "structure": {"cell": {"a": 4.958, "c": 22.068}, "sites": [["Y", "3a", 0, 0, 0], ["Y", "3a", 0, 0, 0.4347], ["Hf", "3a", 0, 0, 0.1762], ["Hf", "3a", 0, 0, 0.5779], ["Hf", "3a", 0, 0, 0.8462], ["Zn", "3a", 0, 0, 0.2993], ["Zn", "3a", 0, 0, 0.712]], "relaxed_in": "r²SCAN", "starting_structure": "a calculated one from the Open Quantum Materials Database"}, "ground_state": {"method": "r²SCAN", "program": "our DFT code", "energy_above_hull_meV_per_atom": 91, "magnetic_order": "none"}, "notes_on_the_results": {"notes": ["Within 1.5 eV of the Fermi level the density of states, per eV and atom and averaged over about 0.1 eV, is highest (1.46) at +1.30 eV. Within 1.5 eV of the Fermi level it is lowest (0.47) at −0.40 eV."]}, "run_times": {"this_property": ["Our DFT code, r²SCAN single point with density of states (7 atoms, 9×9×9 k-mesh, 16×16×16 k-mesh for the density of states): 78 s on 16 vCPUs (Intel Xeon)."]}}